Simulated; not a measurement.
{"title": "Electromigration barriers: the Al vacancy on Ru2Al3(110)", "crystal": {"formula": "Ru2Al3", "structure": "Os2Al3 type", "space group": "I4/mmm (139)", "r²SCAN conventional cell's edges in Å, and its angles": [3.077, 3.077, 14.286, 90.0, 90.0, 90.0]}, "face": "An ideal cut, bare and relaxed, with no search for a reconstruction or segregation. It has Al and Ru outermost.", "method": "Plane-wave PAW DFT, in a periodic slab of 125 atoms, 8.8 Å thick, with its lowest layers held, about 15 Å of vacuum and a dipole correction, at the perfect crystal's lattice at 0 K, with no spin–orbit coupling or zero-point energy. The learned potential PET-MAD proposed the starting structures, and gives none of the values. Structures and vibrations are r²SCAN's, without spin, with 0.25 eV of Gaussian smearing and k-points about 0.24 Å⁻¹ apart. Energies are single points on an interpolated mesh that is twice as fine, extrapolated from 0.15 eV of smearing to none, each with a search for lower electronic and magnetic states at 0.24 Å⁻¹. PBEsol and RPBE take those structures, scaled to their own volumes of the crystal. The smooth cutoff's middle is 450 eV in r²SCAN and 360 eV in the others. The vibrations of form 2, form 3 and form 4 were run separately, in 28 minutes on an H100, and aren't among its listed runs.", "lab_check": "This method missed its lab check. The main method differed from 11 measured barriers of a metal's own adatom, on faces of Al, Cu, Ir, Rh and W, by 22% on average (9 too high), and gave no value for 1 more. Our limit for passing is 20%. Vacancies, formation energies and compounds' faces are unchecked.", "our_tests": "In r²SCAN, on pure metals, larger slabs moved 47 defects' easiest barriers on average by 5% of their mean size (0.29 eV at most, and 8 by over 10%), their formation energies by 10% (0.22 eV, and 22), and 39 activation energies by 4% (0.28 eV, and 7). Denser k-points moved barriers and activation energies by under 1% on average, and δD's prefactor by up to twofold. Compounds' faces weren't tested so. A search can miss a lower form or route. ", "about": "As this defect travels it carries 1 Al atom the other way. A migration barrier is the highest saddle of the lowest route found on which the defect advances without end, over the lowest form that has the same atoms, which needn't lie on that route. How much it carries depends on its number too, so the activation energy adds its formation energy, with atoms taken from or given to the bulk. That is an effective energy at 300 °C, with the chemical potentials that the bulk's single defects set at the exact composition. δD is its number per area in equilibrium, with its vibrations' entropy, times its diffusion coefficient and an atom's volume, on a terrace with no steps or thermal expansion. Neither δD nor the activation energy is given where it forms for under 0.15 eV in this slab, since a face with so cheap a defect wouldn't stay as it was cut. Rates are from classical harmonic transition-state theory, with the forms in equilibrium with each other, and are poor for barriers under about 0.15 eV. All methods use r²SCAN's vibrations of all the free atoms, in which any mode under 0.8 THz counts as that, but for a saddle's unstable one. Diffusion is that of a walk on the listed hops. A hop with no prefactor of its own takes that of r²SCAN's limiting one, and a form with no vibrations of its own takes the entropy of r²SCAN's lowest. The walk's count of parallel paths can be threefold off. The temperatures stand for a working chip, an accelerated test and the hottest step in making its wiring, at zero pressure. The current's force isn't calculated here. Lengths are in Å, volumes in Å³, charges in e and moments in μB. Bader charges are rough, and are left out where the program found their basins unstable. In r²SCAN the Al vacancy on (110) rests at 0 K as Ru vacancy and Ru on Al's site, which is 0.21 eV lower, and its barrier counts from there.", "search": {"about": "The potential tried hops of near atoms of either element into an empty site, and of two in a chain where one alone fell back. The defect had to stay within about 5 Å across, with at most three further misplaced atoms or empty sites, and no deeper than 1.6 Å. That width left out its displaced neighbours. It sought no saddle over 7 eV. r²SCAN screened the likely hops by single points, and refined the lowest routes by climbing-image elastic bands.", "on the potential": {"forms": 13, "elastic bands": 48}, "in r²SCAN": {"single points": 11, "relaxations": 6, "elastic bands": 2}}, "supercell": [[10.8791, -7.143, 0.0], [10.8791, 7.143, 0.0], [0.0, 0.0, 24.0]], "top layers of the clean face, in r²SCAN": {"Al": {"mean Bader charge": 1.5}, "Ru": {"mean Bader charge": -2.45}}, "forms, with energies over each method's lowest": [{"form": 1, "energy, eV": {"r²SCAN": 0.0, "PBEsol": 0.07, "RPBE": 0.0}, "in r²SCAN": {"parts": [{"part": "Ru vacancy", "site's depth under the top": 0.1, "neighbours": {"Al": "1 at 2.30, 1 at 2.60, 1 at 2.64, 1 at 2.66, 1 at 2.79, 1 at 3.00", "Ru": "1 at 2.49, 1 at 3.00, 1 at 3.03, 1 at 3.08"}, "neighbours in the perfect cell": {"Al": "1 at 2.48, 2 at 2.55, 1 at 2.61, 2 at 2.64, 1 at 2.83", "Ru": "1 at 2.99, 2 at 3.05"}, "neighbours' mean Bader charges": {"Al": 1.57, "Ru": -2.37}}, {"part": "Ru on Al's site", "site's depth under the top": 0.0, "neighbours": {"Ru": "1 at 2.48, 1 at 2.60, 1 at 2.98", "Al": "1 at 2.49, 1 at 2.56, 1 at 2.58, 1 at 2.73, 1 at 2.91, 1 at 3.07"}, "Bader charge": -1.56}], "the parts' distances from each other, from an antisite's lattice site": [2.55], "structure": {"elements, in order": "Al30Ru20Al44Ru30", "positions": [[0.0, 0.0, 6.5], [13.0549, -2.7698, 6.5], [4.3516, 2.7698, 6.5], [2.1758, 0.0, 8.6758], [15.2308, -2.7698, 8.6758], [13.0549, -4.3732, 8.6758], [4.3516, 0.0, 6.5], [17.4066, -2.7698, 6.5], [8.7033, 2.7698, 6.5], [6.5275, 0.0, 8.6758], [8.7033, 4.3732, 8.6758], [6.5275, 2.7698, 8.6758], [8.7033, 0.0, 6.5], [10.8791, 4.3732, 6.5], [13.0549, 2.7698, 6.5], [10.8791, 0.0, 8.6758], [13.0549, 4.3732, 8.6758], [10.8791, 2.7698, 8.6758], [13.0549, 0.0, 6.5], [4.3516, -2.7698, 6.5], [17.4066, 2.7698, 6.5], [15.2308, 0.0, 8.6758], [6.5275, -2.7698, 8.6758], [15.2308, 2.7698, 8.6758], [17.4066, 0.0, 6.5], [8.7033, -2.7698, 6.5], [10.8791, -4.3732, 6.5], [19.5824, 0.0, 8.6758], [10.8791, -2.7698, 8.6758], [8.7033, -4.3732, 8.6758], [13.0549, -5.6313, 6.5], [15.2308, -1.5117, 6.5], [4.3516, 1.5117, 8.6758], [13.0549, -1.5117, 8.6758], [6.5275, 1.5117, 6.5], [8.7033, 5.6313, 6.5], [8.7033, 1.5117, 8.6758], [17.4066, -1.5117, 8.6758], [10.8791, 1.5117, 6.5], [13.0549, 5.6313, 6.5], [13.0549, 1.5117, 8.6758], [10.8791, 5.6313, 8.6758], [15.2308, 1.5117, 6.5], [6.5275, -1.5117, 6.5], [17.4066, 1.5117, 8.6758], [4.3516, -1.5117, 8.6758], [8.7033, -5.6313, 6.5], [10.8791, -1.5117, 6.5], [10.8791, -5.6313, 8.6758], [8.7033, -1.5117, 8.6758], [0.0104, -0.0092, 10.8527], [13.0482, -2.7811, 10.8376], [4.3514, 2.7951, 10.8822], [2.1705, -0.0573, 12.9794], [15.206, -2.7312, 13.2117], [13.0494, -4.4423, 13.0888], [-0.0289, -0.0499, 15.096], [4.2645, 2.6559, 15.3453], [4.3518, -0.001, 10.849], [17.4034, -2.7657, 10.8561], [8.6926, 2.7759, 10.8417], [6.5279, -0.013, 13.0279], [8.6907, 4.3426, 13.0399], [6.493, 2.7577, 13.0207], [4.4098, -0.0715, 15.101], [17.4602, -2.9004, 15.2059], [8.7564, 2.7758, 15.2725], [8.6986, 0.0035, 10.8523], [10.8764, 4.357, 10.8383], [13.0589, 2.7778, 10.8382], [10.8377, 0.0197, 12.9744], [13.0546, 4.33, 13.0257], [10.8785, 2.7685, 13.0402], [8.6836, -0.0245, 15.0956], [10.8851, 4.3046, 15.273], [13.0344, 2.7934, 15.2563], [13.0574, 0.0213, 10.798], [4.361, -2.7761, 10.8243], [17.4186, 2.7706, 10.8346], [15.2485, 0.0396, 12.9816], [6.5384, -2.7912, 13.013], [15.2358, 2.7799, 12.9919], [13.1209, 0.0226, 15.0996], [4.3601, -2.8713, 15.2389], [17.482, 2.8444, 15.2536], [17.4008, -0.0052, 10.8498], [8.7089, -2.771, 10.8351], [10.8805, -4.3805, 10.8339], [19.605, -0.0052, 13.032], [10.8669, -2.7909, 13.0025], [8.71, -4.3658, 13.0134], [17.5423, 0.0684, 15.086], [8.7963, -2.8229, 15.2403], [11.0473, -4.3258, 15.2512], [13.0619, -5.6146, 10.8579], [15.2152, -1.5384, 10.8956], [4.3394, 1.4835, 13.0208], [13.0305, -1.4588, 12.9981], [13.0441, -5.8555, 15.1388], [13.1728, -2.8832, 15.0278], [6.5172, 1.5194, 10.8517], [8.7, 5.6243, 10.8536], [8.6926, 1.535, 13.0081], [17.3801, -1.5248, 13.0657], [6.5138, 1.5253, 15.1748], [8.6935, 5.6255, 15.1591], [10.8739, 1.5224, 10.8382], [13.057, 5.6152, 10.8425], [13.0615, 1.5103, 12.9889], [10.8789, 5.5747, 13.0071], [10.8898, 1.4118, 15.1356], [13.0722, 5.6016, 15.1507], [15.2407, 1.5124, 10.8299], [6.5318, -1.5139, 10.8445], [17.425, 1.5288, 13.0007], [4.3565, -1.5709, 12.9994], [15.2713, 1.5349, 15.117], [6.5505, -1.5488, 15.1488], [8.7095, -5.6375, 10.8415], [10.8864, -1.5085, 10.8344], [10.8834, -5.6323, 12.9959], [8.7088, -1.5376, 12.9995], [8.7867, -5.5914, 15.1533], [10.9817, -1.4909, 15.0914]]}}}, {"form": 2, "energy, eV": {"r²SCAN": 0.01, "PBEsol": 0.03, "RPBE": 0.01}, "in r²SCAN": {"parts": [{"part": "Ru vacancy", "site's depth under the top": 0.1}, {"part": "Ru on Al's site", "site's depth under the top": 0.0}], "the parts' distances from each other, from an antisite's lattice site": [2.83], "its vibrations' entropy over form 1's, in k": 0.3, "its share of these defects at 300 °C": 0.28}}, {"form": 3, "energy, eV": {"r²SCAN": 0.01, "PBEsol": 0.0, "RPBE": 0.03}, "in r²SCAN": {"parts": [{"part": "Ru vacancy", "site's depth under the top": 0.1}, {"part": "Ru on Al's site", "site's depth under the top": 0.0}], "the parts' distances from each other, from an antisite's lattice site": [4.84], "its vibrations' entropy over form 1's, in k": -0.8, "its share of these defects at 300 °C": 0.16}}, {"form": 4, "energy, eV": {"r²SCAN": 0.05, "PBEsol": 0.05, "RPBE": 0.06}, "in r²SCAN": {"parts": [{"part": "Ru vacancy", "site's depth under the top": 0.1}, {"part": "Ru on Al's site", "site's depth under the top": 0.0}], "the parts' distances from each other, from an antisite's lattice site": [5.19], "its vibrations' entropy over form 1's, in k": -0.8, "its share of these defects at 300 °C": 0.07}}, {"form": 5, "energy, eV": {"r²SCAN": 0.21, "PBEsol": 0.41, "RPBE": 0.21}, "in r²SCAN": {"parts": [{"part": "Al vacancy", "site's depth under the top": 0.0}]}}, {"form": 6, "energy, eV": {"r²SCAN": 0.72, "PBEsol": 0.96, "RPBE": 0.69}, "in r²SCAN": {"parts": [{"part": "Al vacancy", "site's depth under the top": 0.2}]}}], "hops, with energies likewise": [{"hop": 1, "from form": 5, "to form": 5, "moves": ["Al goes 2.48 Å, from Al's site to Al's site"], "saddle, eV": {"r²SCAN": 0.66, "PBEsol": 0.79, "RPBE": 0.59}, "r²SCAN Vineyard prefactor from form 1, THz": 19.0}, {"hop": 2, "from form": 6, "to form": 5, "moves": ["Al goes 2.75 Å, from Al's site to Al's site"], "saddle, eV": {"r²SCAN": 1.55, "RPBE": 1.38}, "r²SCAN Vineyard prefactor from form 1, THz": 87.0}], "directions": {"along [-110]": {"the hops in one period of r²SCAN's route, each in some orientation and sense": [1, 1], "limiting hop": {"r²SCAN": 1, "PBEsol": 1, "RPBE": 1}, "migration barrier, eV": {"r²SCAN": 0.66, "PBEsol": 0.79, "RPBE": 0.59, "spread": "0.20 eV, or 30% of their mean size"}, "form 1 isn't on this route, whose barrier from its own lowest form is, in eV": {"r²SCAN": 0.45, "PBEsol": 0.38, "RPBE": 0.37}, "activation energy, with its formation, eV": {"r²SCAN": 2.47, "PBEsol": 2.39, "RPBE": 2.16, "spread": "0.31 eV, or 13% of their mean size"}, "rates": {"r²SCAN unstable mode, i THz": 2.4, "r²SCAN Vineyard prefactor from form 1, in the fixed cell, THz": 19.0, "prefactor in a method with another limiting hop or lowest form, from r²SCAN's vibrations of those, as used, THz": {"PBEsol": 45.0}, "log10 of the passages over one such saddle each way, per second, over the number of defects in the lowest form": {"100 °C": {"r²SCAN": 4.4, "PBEsol": 3.0, "RPBE": 5.4, "spread": 2.4}, "300 °C": {"r²SCAN": 7.5, "PBEsol": 6.7, "RPBE": 8.1, "spread": 1.4}, "400 °C": {"r²SCAN": 8.3, "PBEsol": 7.7, "RPBE": 8.9, "spread": 1.2}}}, "log10 of the defect's own diffusion coefficient at 300 °C, in cm²/s": {"r²SCAN": -8.5, "PBEsol": -9.4, "RPBE": -7.8}, "log10 of δD, in cm³/s": {"100 °C": {"r²SCAN": -43.1, "PBEsol": -42.2, "RPBE": -39.0, "spread": 4.1}, "300 °C": {"r²SCAN": -31.4, "PBEsol": -30.9, "RPBE": -28.8, "spread": 2.6}, "400 °C": {"r²SCAN": -28.2, "PBEsol": -27.8, "RPBE": -26.0, "spread": 2.2}}, "limiting saddle, in r²SCAN": {"moving atoms": [{"element": "Al", "off the straight line": 0.17, "neighbours": {"Ru": "2 at 2.50", "Al": "2 at 2.68, 2 at 3.16"}, "Bader charge": 1.43}], "structure": {"elements, in order": "Al30Ru20Al44Ru30", "positions": [[0.0, 0.0, 6.5], [13.0549, -2.7698, 6.5], [4.3516, 2.7698, 6.5], [2.1758, 0.0, 8.6758], [15.2308, -2.7698, 8.6758], [13.0549, -4.3732, 8.6758], [4.3516, 0.0, 6.5], [17.4066, -2.7698, 6.5], [8.7033, 2.7698, 6.5], [6.5275, 0.0, 8.6758], [8.7033, 4.3732, 8.6758], [6.5275, 2.7698, 8.6758], [8.7033, 0.0, 6.5], [10.8791, 4.3732, 6.5], [13.0549, 2.7698, 6.5], [10.8791, 0.0, 8.6758], [13.0549, 4.3732, 8.6758], [10.8791, 2.7698, 8.6758], [13.0549, 0.0, 6.5], [4.3516, -2.7698, 6.5], [17.4066, 2.7698, 6.5], [15.2308, 0.0, 8.6758], [6.5275, -2.7698, 8.6758], [15.2308, 2.7698, 8.6758], [17.4066, 0.0, 6.5], [8.7033, -2.7698, 6.5], [10.8791, -4.3732, 6.5], [19.5824, 0.0, 8.6758], [10.8791, -2.7698, 8.6758], [8.7033, -4.3732, 8.6758], [13.0549, -5.6313, 6.5], [15.2308, -1.5117, 6.5], [4.3516, 1.5117, 8.6758], [13.0549, -1.5117, 8.6758], [6.5275, 1.5117, 6.5], [8.7033, 5.6313, 6.5], [8.7033, 1.5117, 8.6758], [17.4066, -1.5117, 8.6758], [10.8791, 1.5117, 6.5], [13.0549, 5.6313, 6.5], [13.0549, 1.5117, 8.6758], [10.8791, 5.6313, 8.6758], [15.2308, 1.5117, 6.5], [6.5275, -1.5117, 6.5], [17.4066, 1.5117, 8.6758], [4.3516, -1.5117, 8.6758], [8.7033, -5.6313, 6.5], [10.8791, -1.5117, 6.5], [10.8791, -5.6313, 8.6758], [8.7033, -1.5117, 8.6758], [0.0005, 0.0018, 10.8526], [13.0541, -2.7762, 10.8566], [4.3526, 2.7762, 10.8566], [2.1793, -0.0117, 12.9772], [15.2541, -2.783, 13.0653], [13.0319, -4.36, 13.0653], [-0.0708, -0.0234, 15.0865], [3.2639, 3.5715, 15.376], [4.3493, 0.0186, 10.8817], [17.4109, -2.7716, 10.8414], [8.7054, 2.7694, 10.838], [6.5246, -0.004, 13.0088], [8.6954, 4.3648, 13.0163], [6.5324, 2.7587, 13.0146], [4.3821, -0.0117, 15.0618], [17.2231, -2.8882, 15.2175], [8.6543, 2.8483, 15.2382], [8.7034, 0.0, 10.8539], [10.8782, 4.3698, 10.8354], [13.0547, 2.7707, 10.8316], [10.8823, 0.004, 13.0089], [13.051, 4.355, 13.0187], [10.8713, 2.7812, 13.0183], [8.7036, 0.0, 15.0848], [10.872, 4.3027, 15.2483], [13.0562, 2.8293, 15.2511], [13.0574, -0.0186, 10.8817], [4.3519, -2.7707, 10.8316], [17.4076, 2.7732, 10.8354], [15.2275, 0.0117, 12.9773], [6.5356, -2.7811, 13.0184], [15.235, 2.7881, 13.0188], [13.0249, 0.0118, 15.0618], [4.3507, -2.8292, 15.2511], [17.414, 2.8403, 15.2483], [17.4062, -0.0018, 10.8525], [8.7013, -2.7694, 10.8381], [10.875, -4.3714, 10.8414], [19.5826, 0.0, 13.0289], [10.8745, -2.7588, 13.0147], [8.7114, -4.3648, 13.0163], [17.4777, 0.0234, 15.0865], [8.7527, -2.8482, 15.2381], [11.0629, -4.2548, 15.2176], [13.0525, -5.6143, 10.8482], [15.2333, -1.5287, 10.8482], [4.3442, 1.5567, 13.0429], [13.0627, -1.5568, 13.043], [13.0374, -5.8019, 15.1459], [15.2485, -1.3411, 15.1459], [6.5276, 1.5157, 10.8407], [8.7047, 5.6285, 10.8455], [8.7042, 1.5332, 13.004], [17.4072, -1.5254, 13.0084], [6.5361, 1.4901, 15.13], [8.6711, 5.5907, 15.1595], [10.8819, 1.5141, 10.8427], [13.0548, 5.6281, 10.8413], [13.0549, 1.5547, 13.0025], [10.875, 5.5966, 13.0063], [10.8706, 1.5226, 15.1519], [13.0517, 5.6373, 15.1471], [15.231, 1.5149, 10.8413], [6.5248, -1.5141, 10.8427], [17.411, 1.5464, 13.0063], [4.352, -1.5547, 13.0025], [15.2344, 1.5058, 15.1471], [6.5363, -1.5225, 15.1519], [8.702, -5.6285, 10.8455], [10.8791, -1.5157, 10.8408], [10.8788, -5.6176, 13.0084], [8.7027, -1.5332, 13.004], [8.7358, -5.5907, 15.1595], [10.871, -1.4902, 15.1301]]}}}, "across [-110]": {"the hops in one period of r²SCAN's route, each in some orientation and sense": [2, 1, 2], "limiting hop": {"r²SCAN": 2, "PBEsol": 2, "RPBE": 2}, "migration barrier, eV": {"r²SCAN": 1.55, "RPBE": 1.38}, "form 1 isn't on this route, whose barrier from its own lowest form is, in eV": {"r²SCAN": 1.34, "PBEsol": 1.19, "RPBE": 1.17}, "activation energy, with its formation, eV": {"r²SCAN": 3.36, "PBEsol": 3.21, "RPBE": 2.96, "spread": "0.40 eV, or 12% of their mean size"}, "rates": {"r²SCAN unstable mode, i THz": 3.7, "r²SCAN Vineyard prefactor from form 1, in the fixed cell, THz": 87.0, "prefactor in a method with another limiting hop or lowest form, from r²SCAN's vibrations of those, as used, THz": {"PBEsol": 200.0}, "log10 of the passages over one such saddle each way, per second, over the number of defects in the lowest form": {"100 °C": {"r²SCAN": -7.0, "PBEsol": -7.4, "RPBE": -4.8, "spread": 2.6}, "300 °C": {"r²SCAN": 0.3, "PBEsol": 0.2, "RPBE": 1.8}, "400 °C": {"r²SCAN": 2.4, "PBEsol": 2.3, "RPBE": 3.6, "spread": 1.3}}}, "log10 of the defect's own diffusion coefficient at 300 °C, in cm²/s": {"r²SCAN": -15.2, "PBEsol": -15.4, "RPBE": -13.7}, "log10 of δD, in cm³/s": {"100 °C": {"r²SCAN": -54.0, "PBEsol": -52.1, "RPBE": -48.7, "spread": 5.3}, "300 °C": {"r²SCAN": -38.1, "PBEsol": -37.0, "RPBE": -34.8, "spread": 3.3}, "400 °C": {"r²SCAN": -33.8, "PBEsol": -32.8, "RPBE": -30.9, "spread": 2.9}}, "limiting saddle, in r²SCAN": {"moving atoms": [{"element": "Al", "off the straight line": 0.32, "neighbours": {"Ru": "2 at 2.39, 1 at 2.48"}, "Bader charge": 1.49}], "structure": {"elements, in order": "Al30Ru20Al44Ru30", "positions": [[0.0, 0.0, 6.5], [13.0549, -2.7698, 6.5], [4.3516, 2.7698, 6.5], [2.1758, 0.0, 8.6758], [15.2308, -2.7698, 8.6758], [13.0549, -4.3732, 8.6758], [4.3516, 0.0, 6.5], [17.4066, -2.7698, 6.5], [8.7033, 2.7698, 6.5], [6.5275, 0.0, 8.6758], [8.7033, 4.3732, 8.6758], [6.5275, 2.7698, 8.6758], [8.7033, 0.0, 6.5], [10.8791, 4.3732, 6.5], [13.0549, 2.7698, 6.5], [10.8791, 0.0, 8.6758], [13.0549, 4.3732, 8.6758], [10.8791, 2.7698, 8.6758], [13.0549, 0.0, 6.5], [4.3516, -2.7698, 6.5], [17.4066, 2.7698, 6.5], [15.2308, 0.0, 8.6758], [6.5275, -2.7698, 8.6758], [15.2308, 2.7698, 8.6758], [17.4066, 0.0, 6.5], [8.7033, -2.7698, 6.5], [10.8791, -4.3732, 6.5], [19.5824, 0.0, 8.6758], [10.8791, -2.7698, 8.6758], [8.7033, -4.3732, 8.6758], [13.0549, -5.6313, 6.5], [15.2308, -1.5117, 6.5], [4.3516, 1.5117, 8.6758], [13.0549, -1.5117, 8.6758], [6.5275, 1.5117, 6.5], [8.7033, 5.6313, 6.5], [8.7033, 1.5117, 8.6758], [17.4066, -1.5117, 8.6758], [10.8791, 1.5117, 6.5], [13.0549, 5.6313, 6.5], [13.0549, 1.5117, 8.6758], [10.8791, 5.6313, 8.6758], [15.2308, 1.5117, 6.5], [6.5275, -1.5117, 6.5], [17.4066, 1.5117, 8.6758], [4.3516, -1.5117, 8.6758], [8.7033, -5.6313, 6.5], [10.8791, -1.5117, 6.5], [10.8791, -5.6313, 8.6758], [8.7033, -1.5117, 8.6758], [0.0, -0.0008, 10.8608], [13.0515, -2.7777, 10.8402], [4.3538, 2.7727, 10.8353], [2.1895, 0.0013, 12.9488], [15.2246, -2.7944, 13.0213], [13.0577, -4.3877, 13.0301], [13.0084, -2.8441, 15.274], [4.2956, 2.7877, 15.2465], [4.3601, -0.0005, 10.8479], [17.3982, -2.7678, 10.832], [8.7003, 2.7785, 10.8492], [6.5637, 0.0048, 13.0317], [8.6876, 4.4063, 13.03], [6.5416, 2.7839, 13.0004], [4.5412, 0.0262, 15.0819], [17.4027, -2.8857, 15.2182], [8.9497, 2.9776, 15.2709], [8.7149, 0.0073, 10.8685], [10.8791, 4.3536, 10.8689], [13.0578, 2.7785, 10.8492], [10.8791, -0.0098, 12.9751], [13.0706, 4.4062, 13.03], [10.879, 2.8538, 13.1597], [8.6463, -0.0057, 15.0923], [10.879, 5.8487, 15.4742], [12.8083, 2.9779, 15.2709], [13.0433, 0.0073, 10.8685], [4.36, -2.7678, 10.832], [17.4044, 2.7727, 10.8353], [15.1944, 0.0048, 13.0317], [6.5335, -2.7943, 13.0212], [15.2165, 2.7838, 13.0004], [13.1117, -0.0056, 15.0922], [4.3553, -2.8857, 15.2183], [17.4624, 2.7877, 15.2465], [17.3981, -0.0005, 10.8479], [8.7066, -2.7777, 10.8402], [10.8791, -4.3828, 10.862], [19.5686, 0.0013, 12.9488], [10.8791, -2.8122, 13.0461], [8.7004, -4.3876, 13.03], [17.2169, 0.0263, 15.0819], [8.7497, -2.8441, 15.274], [10.8791, -4.4173, 15.2633], [13.0619, -5.6263, 10.8322], [15.2164, -1.5153, 10.8446], [4.3688, 1.5381, 13.0004], [13.0443, -1.5557, 13.0183], [13.0577, -5.7877, 15.1068], [15.1902, -1.5649, 15.1646], [6.5332, 1.5134, 10.8453], [8.7, 5.6239, 10.8353], [8.7301, 1.5638, 13.0347], [17.371, -1.5317, 12.9872], [6.581, 1.5913, 15.1598], [8.518, 5.7695, 15.1336], [10.8791, 1.5482, 10.8668], [13.0582, 5.6239, 10.8353], [13.028, 1.5638, 13.0348], [10.8791, 5.6381, 12.999], [10.8791, 1.3007, 15.1404], [13.24, 5.7693, 15.1335], [15.2249, 1.5134, 10.8453], [6.5418, -1.5153, 10.8446], [17.3893, 1.5381, 13.0004], [4.3871, -1.5317, 12.9872], [15.1771, 1.5913, 15.1599], [6.5679, -1.5649, 15.1646], [8.6962, -5.6263, 10.8322], [10.8791, -1.5236, 10.8496], [10.8791, -5.6008, 13.023], [8.7138, -1.5557, 13.0183], [8.7003, -5.7875, 15.1068], [10.8791, -1.5101, 15.1595]]}}}}, "for reference, copper's vacancy on (111), calculated alike": {"migration barrier, eV": {"r²SCAN": 0.74, "PBEsol": 0.75, "RPBE": 0.63}, "activation energy, with its formation, eV": {"r²SCAN": 1.61, "PBEsol": 1.68, "RPBE": 1.35}}, "doubts": ["Some of these results are doubtful; see the notes after them."], "notes_on_the_results": {"doubts": ["In r²SCAN the Al adatom on (110) forms for under 0.15 eV, so in equilibrium this face wouldn't stay as it was cut.", "Among the single defects, which set the chemical potentials: The search found other magnetic states, lower by up to 0.53 eV in r²SCAN, 0.19 eV in PBEsol and 0.26 eV in RPBE. Their energies are used, but their structures weren't relaxed again. r²SCAN tends to overstate metals' magnetism."]}, "run_times": ["r²SCAN relaxation of the crystal, and its stresses in each functional, in the DFT code (5 atoms): 140 s on 16 vCPUs (AMD EPYC).", "r²SCAN relaxation of the clean face in the DFT code (25 atoms): 18 s on 16 vCPUs (AMD EPYC).", "r²SCAN relaxation, 7 runs (124 to 125 atoms): 64 to 175 s each on 16 vCPUs (AMD EPYC, Intel Xeon).", "r²SCAN single point, with a search for lower electronic states, in the DFT code, 8 runs (124 to 125 atoms): 569 to 2,363 s each on 16 vCPUs (AMD EPYC, Intel Xeon).", "PBEsol single point, with a search for lower electronic states, in the DFT code, 9 runs (124 to 125 atoms): 201 to 665 s each on 16 vCPUs (AMD EPYC, Intel Xeon).", "RPBE single point, with a search for lower electronic states, in the DFT code, 9 runs (124 to 125 atoms): 225 to 704 s each on 16 vCPUs (AMD EPYC, Intel Xeon).", "r²SCAN vibrations in the DFT code (125 atoms): 3,813 s on 16 vCPUs (Intel Xeon).", "search for forms and paths on a learned potential (124 atoms): 488 s on 16 vCPUs (AMD EPYC).", "r²SCAN single points on proposed structures in the DFT code, 2 runs (124 atoms): 201 to 383 s each on 16 vCPUs (Intel Xeon).", "r²SCAN climbing-image elastic band in the DFT code, 2 runs (124 atoms): 675 to 884 s each on 16 vCPUs (Intel Xeon).", "single point, with no result as it ran out of memory: 882 s on 16 vCPUs (AMD EPYC).", "r²SCAN single point, with a search for lower electronic states, in the DFT code (124 atoms): 38 s on one H100.", "r²SCAN vibrations, for some of the atoms, in the DFT code, 11 runs (124 atoms): 107 to 131 s each on one H100."]}